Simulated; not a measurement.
{"formula": "Sn5SbSe7", "space_group": "Cmcm", "property": "electric field gradients and quadrupole couplings", "method": {"name": "r²SCAN+rVV10", "program": "dft", "known_error": "In our tests on 74 crystals, 83 quadrupole couplings of various elements lay typically 10% from the measured ones, and within 25% four times in five, though small ones can be far off."}, "notes": ["The gradients are for atoms at rest. Vzz is the tensor's principal value of largest size. A coupling is the size of eQVzz/h, for the isotope's tabulated quadrupole moment Q (Stone, IAEA, INDC(NDS)-0833, 2021). A site's number counts its element's sites in the structure's order.", "Spin–orbit coupling is left out, which can move the gradients at and beside Sn and Sb. In our tests it moved some heavy elements' by next to nothing, and Bi's in Bi₂Se₃ by over half."], "structure": {"cell": {"a": 4.078, "b": 13.686, "c": 24.798}, "sites": [["Sn", "4a", 0, 0, 0], ["Sn", "8f", 0, 0.2717, 0.0775], ["Sn", "8f", 0, 0.4579, 0.6497], ["Sb", "4c", 0, 0.7927, 0.25], ["Se", "4c", 0, 0.4365, 0.25], ["Se", "8f", 0, 0.0894, 0.6097], ["Se", "8f", 0, 0.1875, 0.1801], ["Se", "8f", 0, 0.3641, 0.538]], "relaxed_in": "r²SCAN+rVV10", "starting_structure": "a calculated one from the Alexandria database"}, "values": {"sites": {"Sn1": {"Vzz_1e21_V_per_m2": 2.54, "asymmetry": 0.23}, "Sn2": {"Vzz_1e21_V_per_m2": -1.93, "asymmetry": 0.04}, "Sn3": {"Vzz_1e21_V_per_m2": 2.28, "asymmetry": 0.17}, "Sb": {"Vzz_1e21_V_per_m2": -7.84, "asymmetry": 0.01, "Vzz_axis": "along c", "isotope": "121Sb", "quadrupole_coupling_size_MHz": 103, "highest_NQR_line_MHz": 30.9}, "Se1": {"Vzz_1e21_V_per_m2": -5.08, "asymmetry": 0.05}, "Se2": {"Vzz_1e21_V_per_m2": -13.4, "asymmetry": 0.08}, "Se3": {"Vzz_1e21_V_per_m2": -8.76, "asymmetry": 0.12}, "Se4": {"Vzz_1e21_V_per_m2": -9.19, "asymmetry": 0.4}}}, "ground_state": {"method": "r²SCAN+rVV10", "program": "dft", "energy_above_hull_meV_per_atom": 62, "magnetic_order": "none"}, "notes_on_the_results": {"notes": ["By Löwdin's projections, Sb's p orbital along the axis of Vzz holds 0.90 electrons, and the two across it 0.80 each on average. These counts move charge from anions to cations, so they compare only between sites with like neighbours, and to about 0.03 electron. In our tests an imbalance of under 0.2 electron followed the gradient poorly.", "At Sn1, Sn2, Sn3, Se1, Se2, Se3 and Se4, a coarser mesh of k-points may change the gradient by up to a quarter, or by 0.04 × 10²¹ V/m² where it is small."]}, "run_times": {"this_property": ["r²SCAN+rVV10 single point with electric field gradients, 2 runs (26 atoms): 50 s (216 k-points) and 89 s (80 k-points) on 16 vCPUs (Intel Xeon).", "r²SCAN+rVV10 single point (26 atoms, 160 k-points): 1.8 min on 16 vCPUs (Intel Xeon).", "Together these used 65 vCPU-minutes."]}}